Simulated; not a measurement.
{"formula": "LaOF", "space_group": "P4/nmm", "property": "point defect", "of": {"defect": "O vacancy"}, "method": {"name": "HSE06 supercell at one k-point, with the atoms held where r²SCAN left them after a search in PBEsol, and corrected for its size", "program": "VASP 6.6.1, with our DFT code for the band gap and the permittivities, and pydefect 0.10.1 for the correction", "known_error": "Seven anion vacancies' levels were 0.5 eV from measured ones on average."}, "notes": ["Charges from +2 to −4 were calculated, in a supercell of 48 atoms whose images lie 10.0 Å apart. There, at one mean-value k-point, away from Γ, VASP relaxed 17 defect structures with PBEsol, and then, with r²SCAN, the best at each charge that the defect held. A relaxation stops, often at its first step in the second functional, once it is predicted to gain under 4 meV more in the first or 8 meV in the second, and that gain is counted. One that runs out of steps may have up to 50 meV left. The size correction (after Kumagai and Oba) uses a static permittivity of 11.1 to 15.7 by axis.", "Each charge's spin was chosen in PBEsol, at a k-point that splits degenerate levels, so a higher one may be the true one.", "The remaining notes are on the crystal's structure and ground state.", "The gap in r²SCAN is typically 20 to 30% too narrow, by our tests."], "caution": "Some of these results are doubtful; see the notes after them.", "values": {"host_band_gap_eV": 6.36, "stable_charges": null, "transition_levels": [{"charges": "+2/+1", "above_valence_band_eV": 3.69, "below_conduction_band_eV": 2.68}, {"charges": "+1/0", "above_valence_band_eV": 4.71, "below_conduction_band_eV": 1.65}, {"charges": "0/-1", "above_valence_band_eV": 5.65, "below_conduction_band_eV": 0.72}, {"charges": "-1/-2", "above_valence_band_eV": null, "below_conduction_band_eV": null}]}, "structure": {"origin_choice": 2, "cell": {"a": 4.076, "c": 5.827}, "sites": [["La", "2c", 0.25, 0.25, 0.2156], ["O", "2a", 0.75, 0.25, 0], ["F", "2b", 0.75, 0.25, 0.5]], "relaxed_in": "r²SCAN", "starting_structure": "a calculated one from the Materials Project"}, "ground_state": {"method": "r²SCAN", "program": "our DFT code", "energy_above_hull_meV_per_atom": 0, "magnetic_order": "none"}, "notes_on_the_results": {"notes": ["VASP then ran HSE06 on seven of the defect's structures and on the perfect cell, with the atoms held. Those are the states that were stable in r²SCAN or might become so, and the hybrid hasn't tested any other charge. The valence-band top is the perfect cell's highest level, moved by r²SCAN's step from its k-point to the true top, and the gap of 6.4 eV is HSE06's by our DFT code.", "The study in r²SCAN has these doubts. The energy at a charge of −4 turns on whether one of its orbitals shifts with a band edge from r²SCAN to HSE06, so neither that nor its levels are settled. At a charge of −2 the electron settles on La, whose empty 4f levels r²SCAN puts too low, so that charge's energy and levels aren't settled. A charge more negative than −2 would be unusual for this defect, and isn't counted. With the Fermi level at the valence-band top, F on O's site and a distant vacancy of F together cost 0.6 eV less, so there this vacancy may turn into such a pair. Whether a charge more negative than −1 is stable isn't known, since that turns on an energy that this method can't give. The hybrid ran only on its structures, so a level beside a charge of −2 and −3 isn't settled here either.", "As the Fermi level rises through the gap, the defect's charge seems to go from +2 to +1, then 0, then −1, then −2, then −3. (+2/+1) lies 3.69 eV above the valence-band top and 2.68 eV below the conduction-band bottom. (+1/0) lies 4.71 eV above the valence-band top and 1.65 eV below the conduction-band bottom. (0/−1) lies 5.65 eV above the valence-band top and 0.72 eV below the conduction-band bottom. (−1/−2) isn't settled, and came out 5.73 eV above the valence-band top and 0.64 eV below the conduction-band bottom. (−2/−3) isn't settled, and came out 5.98 eV above the valence-band top and 0.38 eV below the conduction-band bottom.", "Counting from the valence-band top, the study from r²SCAN's energies, in the same gap, has (+2/+1) at 3.56 eV; (+1/0) at 4.71 eV; (0/−1) at 5.47 eV; (−1/−2) at 5.52 eV; (−2/−3) at 5.86 eV; (−3/−4) at 6.14 eV. Not all of that study's levels are settled.", "At a charge of +2, its 4 nearest La (at first 2.39 Å away) move about 0.2 Å outwards, its 4 nearest O (at first 2.88 Å away) move about 0.2 Å inwards, and its 2 nearest F (at first 2.91 Å away) move about 0.25 Å inwards. At a charge of +1, with one unpaired electron and 88% of the atoms' spin on four La, its 4 nearest La (at first 2.39 Å away) move about 0.1 Å outwards, its 4 nearest O (at first 2.88 Å away) move about 0.1 Å inwards, and its 2 nearest F (at first 2.91 Å away) move about 0.05 Å inwards. At a charge of 0, its 4 nearest La (at first 2.39 Å away) move by under 0.05 Å on average, its 4 nearest O (at first 2.88 Å away) move about 0.05 Å inwards, and its 2 nearest F (at first 2.91 Å away) move by under 0.05 Å on average. At a charge of −1, with one unpaired electron and 55% of the atoms' spin on three La, its 4 nearest La (at first 2.39 Å away) move by under 0.05 Å on average, its 4 nearest O (at first 2.88 Å away) move by under 0.05 Å on average, and its 2 nearest F (at first 2.91 Å away) move about 0.05 Å outwards. At a charge of −2, with two unpaired electrons and 34% of the atoms' spin on one La, its 4 nearest La (at first 2.39 Å away) move about 0.05 Å inwards, its 4 nearest O (at first 2.88 Å away) move about 0.05 Å outwards, and its 2 nearest F (at first 2.91 Å away) move about 0.1 Å outwards.", "Much of the conduction-band bottom lies on La, whose 4f levels r²SCAN misplaces, so the defect's levels are less sure than usual. At a charge of −3 the defect has more electrons than its kind usually holds. The extra electrons may be trapped on the host's atoms beside it, and no run shows whether they would be lower if trapped far away.", "HSE06 often makes so wide a gap too narrow, by a few tenths of an eV or, in the widest, by over 2 eV, so levels may lie further from one edge or both than is given, and one just inside the true gap may be missed."]}, "run_times": {"this_property": ["Our DFT code, r²SCAN single point (6 atoms, 96 k-points): 8 s on 4 vCPUs (Intel Xeon).", "Our DFT code, HSE06 single point with band energies (6 atoms, 64 k-points, bands at 4 k-points): 23 s on 16 vCPUs (AMD EPYC).", "Our DFT code, r²SCAN single point with band energies (6 atoms, 245 k-points, bands at 4 k-points): 9 s on 4 vCPUs (Intel Xeon).", "Our DFT code, r²SCAN DFPT Γ-point phonons, permittivity and Born charges with their ground state (6 atoms, 96 k-points, further k-points of its own for the field's response): 34 s on 4 vCPUs (Intel Xeon).", "pydefect, finite-size charge corrections, 27 runs: 2 to 3 s each on 4 vCPUs, summing to 74 s.", "Its runs, timed or not, include those on the perfect crystal, and the semilocal search for the defect's structures."]}}